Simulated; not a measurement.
{"formula": "InPO4", "space_group": "Cmcm", "property": "surface energy and band edges", "of": {"face": "(1 1 2)", "termination": "O, with O at 0.28 Å and O at 0.46 Å beneath it as cut"}, "method": {"name": "r²SCAN on a slab, with HSE06 for the band edges that are marked so", "program": "dft", "known_error": "In our tests on ten faces, ionisation energies were on average 0.4 eV off in HSE06 and 0.8 in r²SCAN, and up to 1.1 and 1.7 too low (MgO), and seven faces' affinities 0.3 and 0.4 eV off on average, and up to 0.9 and 1.2; the surface energy is untested."}, "notes": ["The band edges are the crystal's own, and leave out the face's states in the gap.", "The cut breaks 7.4 In–O (2.22 Å) and 3.7 P–O (1.51 Å) bonds per nm², for the two new faces together.", "The slab is bare and stoichiometric. A learned potential (PET-OMat) chose its cut and starting positions, from which r²SCAN relaxed it, with its middle held. A reconstruction may have been missed.", "The remaining notes are on the crystal's structure and ground state.", "The gap in r²SCAN is typically 20 to 30% too narrow, by our tests."], "caution": "Some of these results are doubtful; see the notes after them.", "values": {"surface_energy_J_per_m2": 0.76, "ionisation_energy_eV": 8.3, "electron_affinity_eV": 4.99, "ionisation_energy_hse06_eV": 9.17, "electron_affinity_hse06_eV": 4.71, "gap_at_face_eV": 3.14, "filled_surface_states_above_valence_top_eV": 0.17, "tensile_surface_stress_averaged_over_directions_N_per_m": 0.3, "outer_atoms_move_out_from_slab_middle_A": {"O": -0.13}}, "structure": {"cell": {"a": 5.334, "b": 8.029, "c": 6.813}, "sites": [["In", "4a", 0, 0, 0], ["P", "4c", 0, 0.3528, 0.25], ["O", "8f", 0, 0.2537, 0.0609], ["O", "8g", 0.239, 0.4666, 0.25]], "relaxed_in": "r²SCAN", "starting_structure": "a measured one from the Crystallography Open Database", "slab": {"atoms": 72, "thickness_A": 16.2, "surface_cell": {"a": 4.82, "b": 11.25, "gamma": 95.5}}}, "ground_state": {"method": "r²SCAN", "program": "dft", "energy_above_hull_meV_per_atom": 0, "magnetic_order": "none"}, "notes_on_the_results": {"notes": ["Relaxing forms new P–O bonds of 1.54 Å in place of severed ones.", "It moves O atoms by up to 2.1 Å, so the values are of a face that has rearranged, and may no longer end as it was cut.", "The surface energy isn't converged with thickness: a thinner slab gives 0.69 J/m²."]}, "run_times": {"this_property": ["The learned potential PET-OMat, first guess at the structure, which DFT may not use (12 atoms): 11 s on 4 vCPUs (AMD EPYC).", "The learned potential PET-OMat, screening and relaxations of candidate slabs, 3 runs (at most 128 atoms): from 2.5 min (1 face) to 14 min (13 faces) on 16 vCPUs, summing to 19 min.", "r²SCAN relaxation in a fixed cell, 6 runs (cell with vacuum): from 26 s (48 atoms, 8 k-points, 6 steps) to 2.0 min (120 atoms, 6 k-points, 9 steps) on 16 vCPUs (AMD EPYC), summing to 6.0 min.", "r²SCAN single point, 9 runs (cell with vacuum): from 10 s (48 atoms, 6 k-points) to 60 s (120 atoms, 9 k-points) on 16 vCPUs (AMD EPYC), summing to 3.9 min.", "r²SCAN single point, 3 runs: from 11 s (12 atoms, 90 k-points) to 17 s (24 atoms, 63 k-points) on 4 vCPUs (AMD EPYC), summing to 39 s.", "r²SCAN single point with band energies, 3 runs (cell with vacuum): from 49 s (72 atoms, 10 k-points, bands at 22 k-points) to 2.4 min (120 atoms, 6 k-points, bands at 14 k-points) on 16 vCPUs (AMD EPYC), summing to 5.0 min.", "r²SCAN single point with band energies, 2 runs (12 atoms, bands at 1 k-point): 5 s (48 k-points) and 6 s (63 k-points) on 4 vCPUs (AMD EPYC).", "HSE06 single point with band energies (12 atoms, 48 k-points, bands at 1 k-point): 11 s on 16 vCPUs (AMD EPYC).", "HSE06 single point, 3 runs (cell with vacuum): from 12 min (48 atoms, 6 k-points) to 87 min (72 atoms, 4 k-points) on 16 vCPUs (AMD EPYC), summing to 3.1 h.", "Together these used 58 vCPU-hours.", "These runs were for 3 cuts of its faces together."]}}